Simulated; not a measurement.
{"formula": "NaLi2MnO4", "space_group": "Pmn2_1", "property": "refractive index and optical absorption", "method": {"name": "r²SCAN+U by independent particles, moved to HSE06's gap, without excitons, local fields, phonons or spin–orbit coupling", "program": "dft", "known_error": "We have no test on magnets, and in our tests on 54 other crystals with direct gaps over 1.2 eV, it missed the refractive index measured below the gap by 3% on average."}, "notes": ["In a magnet one shift for all transitions is crude, and those within an ion's own shell, which colour many such crystals, are missing.", "The onsets share the error of HSE06's gap. In our tests on 44 magnetic insulators of 3d metals, HSE06 missed the measured gap, mostly an edge of absorption, by 0.7 eV on average, and was usually too wide.", "The remaining notes are on the crystal's structure and ground state.", "In our tests on oxides, the gap in r²SCAN with a U missed measured ones by 0.5 eV on average, and was about as often too wide as too narrow.", "r²SCAN+U can choose the wrong magnetic order, or give one to a crystal that really has none."], "structure": {"cell": {"a": 7.007, "b": 5.168, "c": 4.995}, "sites": [["Na", "2a", 0, 0.2095, 0], ["Li", "4b", 0.2486, 0.3186, 0.4842], ["Mn", "2a", 0, 0.8097, 0.4729], ["O", "2a", 0, 0.1339, 0.5327], ["O", "2a", 0, 0.7673, 0.136], ["O", "4b", 0.1981, 0.6716, 0.601]], "relaxed_in": "r²SCAN+U (U = 1.7 eV on Mn)", "starting_structure": "a calculated one from the Open Quantum Materials Database"}, "values": {"refractive_index_at_long_wavelengths": 1.87, "electronic_permittivity": 3.49, "refractive_index_at_589_nm": 1.93, "refractive_index_at_589_nm_by_polarisation": {"along a": 1.93, "along b": 1.93, "along c": 1.92}, "birefringence_at_long_wavelengths": 0.01, "birefringence_at_589_nm": 0.013, "abbe_number": 19, "onset_of_direct_absorption_at_1_per_μm_eV": 3.68, "onset_above_band_gap_eV": 0.05, "onset_of_direct_absorption_at_10_per_μm_eV": 3.81, "direct_absorption_at_589_nm_per_μm": 0, "efficiency_of_an_ideal_solar_cell_0.5_μm_thick_by_direct_absorption_percent": 0.6}, "ground_state": {"method": "r²SCAN+U", "program": "dft", "energy_above_hull_meV_per_atom": 46, "magnetic_order": "ferromagnetic"}, "notes_on_the_results": {"notes": ["Every transition is moved up by 1.41 eV, which makes the least direct gap 3.63 eV, as in HSE06. That is also its band gap.", "The transition across r²SCAN+U's least direct gap, at Γ, is weak: its Kane energy 2|p|²/m is 0.12 eV, as a mean over polarisations (0.00 along a, 0.37 along b and 0.00 along c). The first transition at that point whose mean Kane energy is 1 eV or more lies 2.44 eV higher.", "Some polarisation reaches 1 per μm at 3.64 eV, and at 3.76 eV all of them do, a spread of 0.12 eV. By axis, it is first reached at 3.76 eV along a, 3.64 eV along b and 3.74 eV along c.", "Up to 11 eV, the mean ε₂, smoothed by 0.1 eV, has peaks of 2.3 at 4.1 eV, 5.1 at 6.4 eV, 6.5 at 7.7 eV and 4.2 at 8.6 eV."]}, "run_times": {"this_property": ["HSE06 single point with band energies (16 atoms, 54 k-points, bands at 8 k-points, spin-polarised): 46 s on 16 vCPUs (AMD EPYC).", "r²SCAN+U single point with independent-particle optics (16 atoms, 256 k-points, 109 bands, k·p interpolation between the k-points, spin-polarised): 57 s on 16 vCPUs (AMD EPYC).", "r²SCAN+U single point with independent-particle optics (16 atoms, 256 k-points, 1 k-point for the optics, 32 empty bands, spin-polarised): 30 s on 16 vCPUs (AMD EPYC).", "Together these used 35 vCPU-minutes."]}}